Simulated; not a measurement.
{"formula": "BaRhSn5", "space_group": "P4/mmm", "property": "orbital make-up of the electronic states", "method": {"name": "r²SCAN, with Löwdin's projections of the states", "program": "our DFT code", "known_error": "In our tests on 61 crystals, our DFT code and VASP agreed within 0.05 eV on a centre and 1 point on a share nine times in ten, but another choice of orbitals often changes a share by 10 to 60% of itself, and typically moves a centre by 0.1 eV, or by 0.3 for an early metal's d and 0.7 for a metal's p."}, "notes": ["Our DFT code projects the states on free atoms' orbitals, made orthogonal by Löwdin's method, and our own script averages over energy, so counts and shares are approximate.", "A shell's centre is the mean energy of the middle 80% of its filled states, over all its element's atoms, and its marks are the means around their 10% and 90% points. Its count includes its share of the bonds, so a formally empty shell has one too.", "Energies are from the Fermi level, and states are counted down to −12 eV, or −17 for Ba 5p, Sn 5s and Sn 5p. A shell may have gaps between its marks, so its centre is a mean and needn't be a level. Weight in a distant band can pull a mark far out, and the centre too.", "Densities of states are of both spins, and are converged to about 5%, except beside narrow peaks and in dips. Those at the Fermi level are averaged over about 0.1 eV, so beside a steep edge they take in its tail.", "The rest of the states lies in shells that aren't named, such as most elements' outer s, or in no orbital, as between the atoms. Most metals' empty p shells aren't projected on, so their neighbours' counts and shares take in part of that weight.", "The empty d shell of Ba is projected on for the shares, and not for the counts.", "The d shell of Ba is wide enough to take in part of the neighbours' states, so its weight at the Fermi level can be too high.", "These states are calculated without spin–orbit coupling, which would split Ba 5p and Sn 5p.", "The remaining notes are on the crystal's structure and ground state.", "r²SCAN puts grey tin, the reference for Sn, about 0.1 eV per atom too far below white tin, the metal (against the real difference in Mehl et al., arXiv:2010.07168). So a metal's formation energy can be about 0.1 eV too high for each Sn atom, as our fit to measured intermetallics also finds, with a wide scatter. That changes its energy above the hull only where elemental Sn is a competing phase."], "values": {"filled_shells": {"Ba 5p": {"electrons_per_atom": 5.9, "centre_eV": -13.7, "lower_mark_eV": -13.8, "upper_mark_eV": -11.9}, "Rh 4d": {"electrons_per_atom": 8.5, "centre_eV": -2.7, "lower_mark_eV": -4.5, "upper_mark_eV": -1.2}, "Sn 5s": {"electrons_per_atom": 1.6, "centre_eV": -7.08, "lower_mark_eV": -9.5, "upper_mark_eV": -2.5}, "Sn 5p": {"electrons_per_atom": 2.6, "centre_eV": -2.95, "lower_mark_eV": -7.7, "upper_mark_eV": -0.7}}, "states_at_the_fermi_level_per_eV_per_atom": 0.27, "mean_states_per_eV_per_atom_in_ranges_from_the_fermi_level": {"−1.5 to 0 eV": 0.48, "−0.3 to 0 eV": 0.32, "0 to 0.3 eV": 0.34, "0 to 1.5 eV": 0.44}, "shares_at_the_fermi_level_percent": {"Sn 5p": 60, "Rh 4d": 18, "Sn 5s": 12, "Ba 5d": 7, "the rest": 4}, "states_at_the_fermi_level_per_eV_per_atom_of_its_element": {"Ba 5d": 0.14, "Rh 4d": 0.33, "Sn 5s": 0.044, "Sn 5p": 0.23}}, "structure": {"cell": {"a": 4.795, "c": 7.98}, "sites": [["Ba", "1a", 0, 0, 0], ["Rh", "1b", 0, 0, 0.5], ["Sn", "1c", 0.5, 0.5, 0], ["Sn", "4i", 0, 0.5, 0.3142]], "relaxed_in": "r²SCAN", "starting_structure": "a calculated one from the Alexandria database"}, "ground_state": {"method": "r²SCAN", "program": "our DFT code", "energy_above_hull_meV_per_atom": 114, "magnetic_order": "none"}, "notes_on_the_results": {"notes": ["Within 1.5 eV of the Fermi level the density of states, per eV and atom and averaged over about 0.1 eV, is highest (0.67) at −0.85 eV. Within 1.5 eV of the Fermi level it is lowest (0.26) at −0.05 eV."]}, "run_times": {"this_property": ["Our DFT code, r²SCAN single point with density of states, 2 runs (7 atoms, 320 k-points, 1,764-point k-mesh for the density of states): 8 to 10 s each on 16 vCPUs (AMD EPYC).", "Of these, the runs added for the analysis of the shells (methods run: r²SCAN) used 2.7 vCPU-minutes.", "Of these, the runs added for the analysis of the Fermi level (methods run: r²SCAN) used 2.1 vCPU-minutes.", "A calculation may also rest on runs that weren't added for it."]}}